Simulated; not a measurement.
{"formula": "Na4Pd3IrO8", "space_group": "C2/m", "property": "orbital make-up of the electronic states", "method": {"name": "r²SCAN, with Löwdin's projections of the states", "program": "our DFT code", "known_error": "In our tests on 61 crystals, our DFT code and VASP agreed within 0.05 eV on a centre and 1 point on a share nine times in ten, but another choice of orbitals often changes a share by 10 to 60% of itself, and typically moves a centre by 0.1 eV, or by 0.3 for an early metal's d and 0.7 for a metal's p."}, "notes": ["Our DFT code projects the states on free atoms' orbitals, made orthogonal by Löwdin's method, and our own script averages over energy, so counts and shares are approximate.", "A shell's centre is the mean energy of the middle 80% of its filled states, over all its element's atoms, and its marks are the means around their 10% and 90% points. Its count includes its share of the bonds, so a formally empty shell has one too.", "What a shell has below the lowest energy that is counted, as in the 2s bands of N, O and F, is left out, so its count can be short.", "Energies are from the Fermi level, and states are counted down to −12 eV. A shell may have gaps between its marks, so its centre is a mean and needn't be a level. Weight in a distant band can pull a mark far out, and the centre too.", "Densities of states are of both spins, and are converged to about 5%, except beside narrow peaks and in dips. Those at the Fermi level are averaged over about 0.1 eV, so beside a steep edge they take in its tail.", "The rest of the states lies in shells that aren't named, such as most elements' outer s, or in no orbital, as between the atoms. Most metals' empty p shells aren't projected on, so their neighbours' counts and shares take in part of that weight.", "These states are calculated without spin–orbit coupling, which would split Ir 5d.", "The remaining notes are on the crystal's structure and ground state.", "The ground state's two gaps alone don't show whether spin–orbit coupling has inverted the bands.", "Without a U, r²SCAN can turn an insulating oxide or halide with moments into a metal.", "The magnetic orders were compared without spin–orbit coupling, which is strong on Ir, and can change which is lowest.", "r²SCAN can give a metal moments that are too large, or that the real one lacks, and can choose the wrong order."], "caution": "The crystal's structure or ground state is in some doubt; see the notes after the results.", "values": {"filled_shells": {"Pd 4d": {"electrons_per_atom": 8.4, "centre_eV": -3.39, "lower_mark_eV": -6.8, "upper_mark_eV": -1.4}, "Ir 5d": {"electrons_per_atom": 6.7, "centre_eV": -3.73, "lower_mark_eV": -7.1, "upper_mark_eV": -0.5}, "O 2p": {"electrons_per_atom": 5.0, "centre_eV": -4.38, "lower_mark_eV": -6.9, "upper_mark_eV": -1.5}}, "states_at_the_fermi_level_per_eV_per_atom": 0.071, "mean_states_per_eV_per_atom_in_ranges_from_the_fermi_level": {"−1.5 to 0 eV": 0.41, "−0.3 to 0 eV": 0.078, "0 to 0.3 eV": 0.21, "0 to 1.5 eV": 0.26}, "shares_at_the_fermi_level_percent": {"Ir 5d": 46, "O 2p": 35, "Pd 4d": 14, "the rest": 6}, "states_at_the_fermi_level_per_eV_per_atom_of_its_element": {"Pd 4d": 0.051, "Ir 5d": 0.52, "O 2p": 0.049}}, "structure": {"cell": {"a": 11.686, "b": 6.05, "c": 5.98, "beta": 115.54}, "sites": [["Na", "2a", 0, 0, 0], ["Na", "2b", 0, 0.5, 0], ["Na", "4f", 0.25, 0.25, 0.5], ["Pd", "2c", 0, 0, 0.5], ["Pd", "4e", 0.25, 0.25, 0], ["Ir", "2d", 0, 0.5, 0.5], ["O", "4i", 0.1908, 0, 0.7488], ["O", "4i", 0.319, 0, 0.2541], ["O", "8j", 0.0355, 0.2499, 0.3155]], "relaxed_in": "r²SCAN", "starting_structure": "a calculated one from the Alexandria database"}, "ground_state": {"method": "r²SCAN", "program": "our DFT code", "energy_above_hull_meV_per_atom": 58, "magnetic_order": "ferromagnetic", "kind_of_order_is_decided_in_this_method": false}, "notes_on_the_results": {"notes": ["Within 1.5 eV of the Fermi level the density of states, per eV and atom and averaged over about 0.1 eV, is highest (0.85) at −1.30 eV. Unaveraged, it is under 0.002, as in a gap or a very light band, from about +0.28 to +0.53 eV.", "The remaining notes are on the crystal's structure and ground state.", "The magnetic order is undecided, since the lowest states are too close to rank with confidence."]}, "run_times": {"this_property": ["Our DFT code, r²SCAN single point with density of states (16 atoms, 7×7×7 k-mesh, 2,028-point k-mesh for the density of states, spin-polarised): 87 s on 16 vCPUs (AMD EPYC)."]}}